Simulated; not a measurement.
{"formula": "LaAgAuSi2", "space_group": "I-4m2", "property": "Mössbauer parameters", "of": {"nucleus": "197Au"}, "method": {"name": "r²SCAN", "program": "dft", "known_error": "Those of linear gold(I) were 11 to 38% too small, and those of square-planar gold(III) up to 1.9 mm/s off, most of all where the measured one is near zero."}, "notes": ["Spin–orbit coupling is left out, which can move the gradients at and beside Au. In our tests it moved some heavy elements' by next to nothing, and Bi's in Bi₂Se₃ by over half."], "values": {"sites": {"Au": {"isomer_shift_mm_per_s": null, "quadrupole_splitting_mm_per_s": -1.2, "Vzz_1e21_V_per_m2": -11.3, "asymmetry": 0, "Vzz_axis": "along c"}}}, "structure": {"cell": {"a": 4.332, "c": 10.448}, "sites": [["La", "2a", 0, 0, 0], ["Ag", "2c", 0, 0.5, 0.25], ["Au", "2d", 0, 0.5, 0.75], ["Si", "4e", 0, 0, 0.3874]], "relaxed_in": "r²SCAN", "starting_structure": "a calculated one from the Open Quantum Materials Database"}, "ground_state": {"method": "r²SCAN", "program": "dft", "energy_above_hull_meV_per_atom": 0, "magnetic_order": "none"}, "notes_on_the_results": {"notes": ["The parameters are for atoms at rest. Velocities are for the γ ray of 77.3 keV. The splitting has the sign of eQVzz, for the ground level's tabulated quadrupole moment Q of +547 mb (Stone, IAEA, INDC(NDS)-0833, 2021).", "At Au the isomer shift comes out as +2.40 mm/s.", "By Löwdin's projections in the DFT code, Au's d orbitals hold 9.58 electrons, and dxy + dx²−y² − (dxz + dyz)/2 − dz² is +0.04, with z along the axis of Vzz. These counts move charge from anions to cations, so they compare only between sites with like neighbours, and to about 0.03 electron. A positive imbalance makes Vzz more positive, but uneven p orbitals, which aren't counted, often outweigh it.", "The isomer shift is against a source in Pt, from the density at the nucleus by a straight line that is fitted to the measured shifts of 12 sites. It misses those by nearly a fifth of their range, so the shift isn't given as a value."]}, "run_times": {"this_property": ["r²SCAN single point with electric field gradients (5 atoms, 4,000 k-points): 81 s on 4 vCPUs (Intel Xeon).", "r²SCAN single point with electric field gradients on a coarser k-mesh as a check (5 atoms, 1,944 k-points): 27 s on 4 vCPUs (Intel Xeon).", "r²SCAN single point (5 atoms, 864 k-points): 17 s on 4 vCPUs (AMD EPYC).", "Together these used 8.3 vCPU-minutes."]}}